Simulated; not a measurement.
{"subject": "A step of wet etching: the Si–O bond of Si(OSiH₃)F₂–OSiH₃, attacked in water by water, helped by HF, with 3 further water molecules", "context": "The cluster is a free molecule that stands for one site of SiO₂, with no lattice to hold it. The etchant is met in dilute HF. Clusters and etchants are crossed systematically, so this needn't be a workable etch, and one step's rate isn't a film's etch rate.", "cluster_smiles": "F[Si:1](F)(O[SiH3])[O:2][SiH3]", "etchant_smiles": "[OH2:3].F", "numbered_atoms": "1 is the centre, 2 leaves it, and 3 or an atom like it attacks. Protons on N, O, S and halogens are free to move, so the names are of the starting forms.", "total_charge": 0, "method": {"search": "A learned potential (OrbMol-v2), with a correction for the solvent that we fitted to DFT, searched at random for the complexes, intermediates and saddles, with protons passing directly or by way of the other molecules. It kept only paths on which the named etchant breaks the named bond, though a water may bind the centre too, and which leave the cluster's other bonds whole. So an attack by another of the molecules, on another bond or on a capping group may be faster. Most of that search ran on a quicker network that we taught to copy the potential, which then refined the lowest. All structures are closed shells, so no path by way of radicals, or of the solid's own electrons and holes, was searched.", "structures_and_vibrations": "B3LYP-D4 in PySCF, in a C-PCM continuum of water with SMD's radii (but at least 2 Å for metals), then converged the lowest candidates, followed each saddle downhill to both its ends by relaxations in short steps, and gave the vibrations, by differences of its forces. Its basis is def2-SVP on H to F, and def2-TZVP on heavier atoms without the main groups' f functions, with diffuse functions on N, chalcogens and halogens. Every structure, vibration and energy here is from DFT or beyond. ", "energies": "Final energies are single points by PySCF, in the def2-TZVPD basis with density fitting, in SMD's continuum of water at 25 °C, with SMD18's radii for Br and I and at least 2 Å for each metal. Elements past Kr have def2's scalar-relativistic core potentials, and there is no other relativity, no spin–orbit coupling and no counterpoise correction. The second continuum is C-PCM, with 1.2 times the van der Waals radii (1.32 Å for H, and at least 2.4 Å for metals) and no surface tensions. The values in a vacuum are on the same structures. There most ions with two or more negative charges don't bind their last electrons, which only the basis holds in. CCSD(T) is a composite estimate of its basis limit in a vacuum, with ωB97M-V's solvation energy added: Hartree–Fock in quadruple zeta, MP2's correlation extrapolated from triple and quadruple zeta (both by PySCF), and Psi4's DLPNO-CCSD(T) less its local MP2 in triple zeta, with its normal cut-offs, but for a tight one on pairs and looser ones on triples. The bases are jun-cc-pV(n+d)Z for H, B to F and Al to Cl, cc-pwCVnZ for the d block, and aug-cc-pwCVnZ less its highest diffuse shell for the heavier p block, with core potentials from Cu on. The d block's outer cores and the heavier p block's d shells are correlated, and other cores are frozen. On 14 small reactions of ours, the local approximation was 0.014 eV (0.6% of their mean size) from canonical CCSD(T) on average, and at most 0.04 eV (3%), and bound every complex a little too weakly.", "charges_and_bond_orders": "Charges, Wiberg's bond orders (both in intrinsic atomic orbitals) and frontier levels are ωB97M-V's in SMD. Atoms are numbered by their lines in that point's own structure, and angles are in degrees.", "free_energies": "A free energy adds to each method's energy the zero-point and thermal terms of a rigid rotor and harmonic oscillator, with Grimme's free-rotor entropy for soft modes, at 1 mol/L. Each state is the lowest arrangement that was found for it, with no symmetry number or entropy of conformers, so values are for one bond. Changes of conformer and of hydrogen bonds, the moves of protons away from an intermediate's centre or within the reactants' and products' complexes, and a metal's uptake of water are all taken to be fast.", "barriers_and_rates": "The barrier is the largest rise in free energy along the path, from the separate reactants, their complex, or any intermediate that is reached before that rise's top. B3LYP-D4, with estimated thermal terms, judges which minima off the path are so reached. But where such a minimum seemed deep enough to raise the barrier, and its way in lay within about 30 kJ/mol of that top, ωB97M-V at 25 °C settles it for all methods. Every method's barrier is along the path that is lowest by ωB97M-V, which needn't be its own lowest. Rates are Eyring's, with no tunnelling or recrossing. The continuum is that of pure water at 25 °C at every temperature, which is a rough stand-in for a hot or concentrated bath, and its own entropy is counted in the energy. Bringing molecules together costs a gas's entropy here, so a barrier from the separate reactants probably grows too fast with temperature, by roughly 15 kJ/mol in 100 K, and these rates give no reliable activation energy."}, "known_errors": "These calculations missed their check against measurements, in every method. On 31 measured rates of molecules in water, ωB97M-V's barriers are 13 kJ/mol (17%) off on average, which is over a hundredfold in rate. It orders 49 of 53 clearly different pairs of molecules' rates rightly, but its differences are about as far off as the measured ones are large. Against 19 etch rates of Si, Ge and their compounds, each taken as one site's barrier, it's 27 kJ/mol (30%) off, and orders only 16 of 21 clear pairs rightly, so it doesn't predict selectivities. Its 22 activation energies are 30 kJ/mol (51%) too low on average. No molecule tested an oxidation, fluoride's attack on Si, or any bond of Si or Ge but Si–O, and nothing tested HfO₂, ZrO₂, a low-k film or any III–V compound but AlN. For Si–O bonds, ωB97M-V's barriers are 13 kJ/mol (19%) too high on average for four methylsiloxanes with H₃O⁺ and OH⁻, but 30 (30%) too low against six etch rates of silica. Water's own path also runs in such a bath, so a barrier above water's doesn't mean that this etchant slows the step. In our own tests, three new searches in place of the one, with an earlier and less thorough way of following them up, moved 102 barriers by 4 kJ/mol (6%) on average, 13 of them by over 10, and by at most 26. Converging and vibrating the structures again in a triple-zeta basis on every atom moved 21 smaller cases' barriers by 1.2 kJ/mol (1.4%) on average, and by at most 4. The forces leave out the grid's response. Adding it, on a finer grid, moved 34 structures' free energies by 0.3 kJ/mol on average (0.4% of a typical barrier), and by at most 3.", "separate_reactants": {"about": "The zero of every level is the cluster alone at 1 mol/L, and the etchant together with its waters at 1 mol/L, each in the continuum.", "cluster": {"centre": "Si2", "centre's_charge": 2.09, "centre's_neighbours": [{"atoms": "Si2–O6", "group": "O(Si), which leaves", "length_ang": 1.59, "bond_order": 0.78, "charge": -1.02, "hydrogen_bonds_accepted": 0}, {"atoms": "Si2–F1", "group": "F", "length_ang": 1.597, "bond_order": 0.64, "charge": -0.58, "hydrogen_bonds_accepted": 0, "angle_from_the_leaving_atom": 109}, {"atoms": "Si2–F3", "group": "F", "length_ang": 1.596, "bond_order": 0.64, "charge": -0.58, "hydrogen_bonds_accepted": 0, "angle_from_the_leaving_atom": 109}, {"atoms": "Si2–O4", "group": "O(Si)", "length_ang": 1.589, "bond_order": 0.78, "charge": -1.02, "hydrogen_bonds_accepted": 0, "angle_from_the_leaving_atom": 115}], "highest_filled_eV": -11.351, "lowest_empty_eV": 0.655, "imaginary_modes_counted_as_real_per_cm": ["36i"]}, "etchant_with_its_waters": {"molecules": "HF + 4 H₂O", "highest_filled_eV": -11.544, "imaginary_modes_counted_as_real_per_cm": ["13i"]}}, "mechanism": "associative: the centre takes a new group, and the bond breaks afterwards", "lowest_path_found": [{"point": "the reactants' complex", "molecules": "Si₃H₆O₂F₂ + HF + 4 H₂O", "free_energy_at_25_C_kJ_per_mol": {"ωB97M-V": 33.0, "PBE0-D3(BJ)": 38.3, "LC-ωPBE-D3(BJ)": 36.8, "ωB97M-V in C-PCM": 38.4}, "energy_without_thermal_terms_by_ωB97M-V_kJ_per_mol": -31.0, "centre": "Si2", "centre's_charge": 2.06, "centre's_neighbours": [{"atoms": "Si2–O6", "group": "O(Si), which leaves", "length_ang": 1.601, "bond_order": 0.76, "charge": -1.01, "hydrogen_bonds_accepted": 0}, {"atoms": "Si2–F1", "group": "F", "length_ang": 1.6, "bond_order": 0.64, "charge": -0.58, "hydrogen_bonds_accepted": 0, "angle_from_the_leaving_atom": 107}, {"atoms": "Si2–F3", "group": "F", "length_ang": 1.594, "bond_order": 0.64, "charge": -0.57, "hydrogen_bonds_accepted": 0, "angle_from_the_leaving_atom": 110}, {"atoms": "Si2–O4", "group": "O(Si)", "length_ang": 1.591, "bond_order": 0.78, "charge": -1.01, "hydrogen_bonds_accepted": 0, "angle_from_the_leaving_atom": 116}]}, {"point": "saddle 1", "what": "Between the two ends of its descents, Si2–O11 forms.", "unstable_mode_per_cm": "156i", "that_mode_mostly_changes": ["Si2–O11"], "free_energy_at_25_C_kJ_per_mol": {"ωB97M-V": 46.0, "PBE0-D3(BJ)": 54.4, "LC-ωPBE-D3(BJ)": 52.0, "ωB97M-V in C-PCM": 50.7}, "energy_without_thermal_terms_by_ωB97M-V_kJ_per_mol": -22.7, "centre": "Si2", "centre's_charge": 2.01, "centre's_neighbours": [{"atoms": "Si2–O6", "group": "O(Si), which leaves", "length_ang": 1.613, "bond_order": 0.74, "charge": -1.02, "hydrogen_bonds_accepted": 0}, {"atoms": "Si2–F1", "group": "F", "length_ang": 1.608, "bond_order": 0.63, "charge": -0.58, "hydrogen_bonds_accepted": 0, "angle_from_the_leaving_atom": 117}, {"atoms": "Si2–F3", "group": "F", "length_ang": 1.639, "bond_order": 0.58, "charge": -0.61, "hydrogen_bonds_accepted": 0, "angle_from_the_leaving_atom": 101}, {"atoms": "Si2–O4", "group": "O(Si)", "length_ang": 1.613, "bond_order": 0.75, "charge": -1.01, "hydrogen_bonds_accepted": 0, "angle_from_the_leaving_atom": 120}, {"atoms": "Si2–O11", "group": "OH₂", "length_ang": 2.304, "bond_order": 0.2, "charge": -0.74, "hydrogen_bonds_accepted": 0, "angle_from_the_leaving_atom": 83}]}, {"point": "intermediate 1", "what": "an adduct", "molecules": "Si₃H₈O₃F₂ + HF + 3 H₂O", "free_energy_at_25_C_kJ_per_mol": {"ωB97M-V": 38.7, "PBE0-D3(BJ)": 42.6, "LC-ωPBE-D3(BJ)": 40.9, "ωB97M-V in C-PCM": 47.7}, "energy_without_thermal_terms_by_ωB97M-V_kJ_per_mol": -32.7, "centre": "Si2", "centre's_charge": 1.98, "centre's_neighbours": [{"atoms": "Si2–O6", "group": "O(Si), which leaves", "length_ang": 1.639, "bond_order": 0.71, "charge": -1.02, "hydrogen_bonds_accepted": 0}, {"atoms": "Si2–F1", "group": "F", "length_ang": 1.694, "bond_order": 0.52, "charge": -0.62, "hydrogen_bonds_accepted": 0, "angle_from_the_leaving_atom": 94}, {"atoms": "Si2–F3", "group": "F", "length_ang": 1.628, "bond_order": 0.61, "charge": -0.59, "hydrogen_bonds_accepted": 0, "angle_from_the_leaving_atom": 123}, {"atoms": "Si2–O4", "group": "O(Si)", "length_ang": 1.656, "bond_order": 0.68, "charge": -1.01, "hydrogen_bonds_accepted": 1, "angle_from_the_leaving_atom": 120}, {"atoms": "Si2–O12", "group": "OH₂", "length_ang": 1.871, "bond_order": 0.42, "charge": -0.7, "hydrogen_bonds_accepted": 0, "angle_from_the_leaving_atom": 86}]}, {"point": "saddle 2", "what": "Between the two ends of its descents, H24 moves from O11 to O10 and H26 moves from O12 to F9.", "unstable_mode_per_cm": "104i", "that_mode_mostly_changes": ["O12–H26"], "free_energy_at_25_C_kJ_per_mol": {"ωB97M-V": 56.9, "PBE0-D3(BJ)": 63.5, "LC-ωPBE-D3(BJ)": 58.0, "ωB97M-V in C-PCM": 76.3}, "energy_without_thermal_terms_by_ωB97M-V_kJ_per_mol": -6.0, "centre": "Si2", "centre's_charge": 1.95, "centre's_neighbours": [{"atoms": "Si2–O6", "group": "O(Si), which leaves", "length_ang": 1.653, "bond_order": 0.69, "charge": -1.02, "hydrogen_bonds_accepted": 0}, {"atoms": "Si2–F1", "group": "F", "length_ang": 1.82, "bond_order": 0.39, "charge": -0.59, "hydrogen_bonds_accepted": 1, "angle_from_the_leaving_atom": 88}, {"atoms": "Si2–F3", "group": "F", "length_ang": 1.688, "bond_order": 0.52, "charge": -0.65, "hydrogen_bonds_accepted": 0, "angle_from_the_leaving_atom": 93}, {"atoms": "Si2–O4", "group": "O(Si)", "length_ang": 1.653, "bond_order": 0.69, "charge": -1.02, "hydrogen_bonds_accepted": 0, "angle_from_the_leaving_atom": 119}, {"atoms": "Si2–O12", "group": "OH", "length_ang": 1.674, "bond_order": 0.68, "charge": -0.85, "hydrogen_bonds_accepted": 1, "angle_from_the_leaving_atom": 121}], "other_changing_bonds": [{"atoms": "F9–H26", "length_ang": 0.999, "bond_order": 0.58}, {"atoms": "O10–H24", "length_ang": 1.06, "bond_order": 0.59}, {"atoms": "O11–H22", "length_ang": 0.972, "bond_order": 0.81}, {"atoms": "O11–H24", "length_ang": 1.437, "bond_order": 0.24}, {"atoms": "O11–H25", "length_ang": 0.973, "bond_order": 0.81}, {"atoms": "O12–H26", "length_ang": 1.441, "bond_order": 0.23}], "other_imaginary_modes_counted_as_real_per_cm": ["7i"]}, {"point": "intermediate 2", "what": "an adduct", "molecules": "Si₃H₇O₃F₂⁻ + HF + H₃O⁺ + 2 H₂O", "free_energy_at_25_C_kJ_per_mol": {"ωB97M-V": 40.9, "PBE0-D3(BJ)": 44.0, "LC-ωPBE-D3(BJ)": 43.5, "ωB97M-V in C-PCM": 54.0}, "energy_without_thermal_terms_by_ωB97M-V_kJ_per_mol": -34.4, "centre": "Si2", "centre's_charge": 1.96, "centre's_neighbours": [{"atoms": "Si2–O6", "group": "O(Si), which leaves", "length_ang": 1.673, "bond_order": 0.66, "charge": -1.0, "hydrogen_bonds_accepted": 1}, {"atoms": "Si2–F1", "group": "F", "length_ang": 1.719, "bond_order": 0.47, "charge": -0.62, "hydrogen_bonds_accepted": 1, "angle_from_the_leaving_atom": 90}, {"atoms": "Si2–F3", "group": "F", "length_ang": 1.708, "bond_order": 0.49, "charge": -0.64, "hydrogen_bonds_accepted": 0, "angle_from_the_leaving_atom": 92}, {"atoms": "Si2–O4", "group": "O(Si)", "length_ang": 1.654, "bond_order": 0.7, "charge": -1.02, "hydrogen_bonds_accepted": 0, "angle_from_the_leaving_atom": 120}, {"atoms": "Si2–O8", "group": "OH", "length_ang": 1.701, "bond_order": 0.63, "charge": -0.81, "hydrogen_bonds_accepted": 1, "angle_from_the_leaving_atom": 119}], "imaginary_modes_counted_as_real_per_cm": ["10i"]}, {"point": "saddle 3", "what": "Between the two ends of its descents, H21 moves from O10 to O4.", "unstable_mode_per_cm": "202i", "that_mode_mostly_changes": ["O10–H21", "O4–H21"], "free_energy_at_25_C_kJ_per_mol": {"ωB97M-V": 56.7, "PBE0-D3(BJ)": 59.0, "LC-ωPBE-D3(BJ)": 57.6, "ωB97M-V in C-PCM": 63.6}, "energy_without_thermal_terms_by_ωB97M-V_kJ_per_mol": -12.3, "note": "By ωB97M-V, with the thermal terms, it lies under a neighbouring minimum, and so is no barrier from that side.", "centre": "Si2", "centre's_charge": 1.97, "centre's_neighbours": [{"atoms": "Si2–O6", "group": "O(Si), which leaves", "length_ang": 1.645, "bond_order": 0.69, "charge": -1.01, "hydrogen_bonds_accepted": 0}, {"atoms": "Si2–F1", "group": "F", "length_ang": 1.631, "bond_order": 0.6, "charge": -0.59, "hydrogen_bonds_accepted": 0, "angle_from_the_leaving_atom": 120}, {"atoms": "Si2–F3", "group": "F", "length_ang": 1.682, "bond_order": 0.53, "charge": -0.63, "hydrogen_bonds_accepted": 0, "angle_from_the_leaving_atom": 94}, {"atoms": "Si2–O4", "group": "OH(Si)", "length_ang": 1.851, "bond_order": 0.43, "charge": -0.88, "hydrogen_bonds_accepted": 0, "angle_from_the_leaving_atom": 87}, {"atoms": "Si2–O12", "group": "OH", "length_ang": 1.67, "bond_order": 0.68, "charge": -0.85, "hydrogen_bonds_accepted": 1, "angle_from_the_leaving_atom": 123}], "other_changing_bonds": [{"atoms": "O4–H21", "length_ang": 1.131, "bond_order": 0.49}, {"atoms": "O10–H21", "length_ang": 1.302, "bond_order": 0.34}]}, {"point": "intermediate 3", "what": "an adduct", "molecules": "Si₃H₈O₃F₂ + HF + 3 H₂O", "free_energy_at_25_C_kJ_per_mol": {"ωB97M-V": 57.5, "PBE0-D3(BJ)": 61.0, "LC-ωPBE-D3(BJ)": 58.4, "ωB97M-V in C-PCM": 63.5}, "energy_without_thermal_terms_by_ωB97M-V_kJ_per_mol": -11.3, "note": "It's the same molecule as intermediate 4, but for its conformer and any protons away from the centre, with a like group named as the one that leaves. So no saddle need be crossed between them.", "centre": "Si2", "centre's_charge": 1.97, "centre's_neighbours": [{"atoms": "Si2–O6", "group": "O(Si), which leaves", "length_ang": 1.645, "bond_order": 0.69, "charge": -1.01, "hydrogen_bonds_accepted": 0}, {"atoms": "Si2–F1", "group": "F", "length_ang": 1.637, "bond_order": 0.59, "charge": -0.58, "hydrogen_bonds_accepted": 1, "angle_from_the_leaving_atom": 119}, {"atoms": "Si2–F3", "group": "F", "length_ang": 1.676, "bond_order": 0.54, "charge": -0.62, "hydrogen_bonds_accepted": 0, "angle_from_the_leaving_atom": 94}, {"atoms": "Si2–O4", "group": "OH(Si)", "length_ang": 1.869, "bond_order": 0.42, "charge": -0.86, "hydrogen_bonds_accepted": 0, "angle_from_the_leaving_atom": 86}, {"atoms": "Si2–O12", "group": "OH", "length_ang": 1.656, "bond_order": 0.71, "charge": -0.85, "hydrogen_bonds_accepted": 1, "angle_from_the_leaving_atom": 124}]}, {"point": "intermediate 4", "what": "an adduct", "molecules": "Si₃H₈O₃F₂ + HF + 3 H₂O", "free_energy_at_25_C_kJ_per_mol": {"ωB97M-V": 55.0, "PBE0-D3(BJ)": 59.8, "LC-ωPBE-D3(BJ)": 57.8, "ωB97M-V in C-PCM": 61.4}, "energy_without_thermal_terms_by_ωB97M-V_kJ_per_mol": -19.8, "note": "It's the same molecule as intermediate 3, but for its conformer and any protons away from the centre, with a like group named as the one that leaves. So no saddle need be crossed between them.", "centre": "Si2", "centre's_charge": 1.98, "centre's_neighbours": [{"atoms": "Si2–O6", "group": "OH(Si), which leaves", "length_ang": 1.942, "bond_order": 0.36, "charge": -0.84, "hydrogen_bonds_accepted": 0}, {"atoms": "Si2–F1", "group": "F", "length_ang": 1.626, "bond_order": 0.61, "charge": -0.59, "hydrogen_bonds_accepted": 0, "angle_from_the_leaving_atom": 85}, {"atoms": "Si2–F3", "group": "F", "length_ang": 1.671, "bond_order": 0.54, "charge": -0.62, "hydrogen_bonds_accepted": 0, "angle_from_the_leaving_atom": 176}, {"atoms": "Si2–O4", "group": "O(Si)", "length_ang": 1.642, "bond_order": 0.69, "charge": -1.01, "hydrogen_bonds_accepted": 0, "angle_from_the_leaving_atom": 84}, {"atoms": "Si2–O12", "group": "OH", "length_ang": 1.644, "bond_order": 0.74, "charge": -0.89, "hydrogen_bonds_accepted": 1, "angle_from_the_leaving_atom": 90}]}, {"point": "saddle 4", "what": "Between the two ends of its descents, Si2–O6 breaks.", "unstable_mode_per_cm": "157i", "that_mode_mostly_changes": ["Si2–O6"], "free_energy_at_25_C_kJ_per_mol": {"ωB97M-V": 58.4, "PBE0-D3(BJ)": 61.7, "LC-ωPBE-D3(BJ)": 61.4, "ωB97M-V in C-PCM": 68.2}, "energy_without_thermal_terms_by_ωB97M-V_kJ_per_mol": -11.3, "centre": "Si2", "centre's_charge": 2.0, "centre's_neighbours": [{"atoms": "Si2–O6", "group": "OH(Si), which leaves", "length_ang": 2.26, "bond_order": 0.21, "charge": -0.87, "hydrogen_bonds_accepted": 0}, {"atoms": "Si2–F1", "group": "F", "length_ang": 1.609, "bond_order": 0.62, "charge": -0.58, "hydrogen_bonds_accepted": 0, "angle_from_the_leaving_atom": 80}, {"atoms": "Si2–F3", "group": "F", "length_ang": 1.64, "bond_order": 0.58, "charge": -0.61, "hydrogen_bonds_accepted": 0, "angle_from_the_leaving_atom": 176}, {"atoms": "Si2–O4", "group": "O(Si)", "length_ang": 1.62, "bond_order": 0.72, "charge": -1.01, "hydrogen_bonds_accepted": 0, "angle_from_the_leaving_atom": 80}, {"atoms": "Si2–O12", "group": "OH", "length_ang": 1.62, "bond_order": 0.78, "charge": -0.9, "hydrogen_bonds_accepted": 1, "angle_from_the_leaving_atom": 86}]}, {"point": "the products' complex", "molecules": "Si₂H₄O₂F₂ + SiH₄O + H₃O⁺ + F⁻ + 2 H₂O", "free_energy_at_25_C_kJ_per_mol": {"ωB97M-V": 39.2, "PBE0-D3(BJ)": 35.2, "LC-ωPBE-D3(BJ)": 38.7, "ωB97M-V in C-PCM": 51.9}, "energy_without_thermal_terms_by_ωB97M-V_kJ_per_mol": -28.9, "centre": "Si2", "centre's_charge": 2.06, "centre's_neighbours": [{"atoms": "Si2–O6", "group": "OH(Si), which leaves", "length_ang": 4.181, "bond_order": 0, "charge": -0.9, "hydrogen_bonds_accepted": 1}, {"atoms": "Si2–F1", "group": "F", "length_ang": 1.598, "bond_order": 0.64, "charge": -0.58, "hydrogen_bonds_accepted": 0}, {"atoms": "Si2–F3", "group": "F", "length_ang": 1.612, "bond_order": 0.61, "charge": -0.57, "hydrogen_bonds_accepted": 1}, {"atoms": "Si2–O4", "group": "O(Si)", "length_ang": 1.594, "bond_order": 0.77, "charge": -1.02, "hydrogen_bonds_accepted": 0}, {"atoms": "Si2–O11", "group": "OH", "length_ang": 1.593, "bond_order": 0.85, "charge": -0.94, "hydrogen_bonds_accepted": 0}]}], "barrier": {"at_25_C_kJ_per_mol": {"ωB97M-V": 58.4, "PBE0-D3(BJ)": 63.5, "r²SCAN-D4": 53.0, "LC-ωPBE-D3(BJ)": 61.4, "ωB97M-V in C-PCM": 76.3}, "range_over_the_methods_kJ_per_mol": 23.3, "that_range_as_percent_of_ωB97M-V's_barrier": 40, "by_ωB97M-V_it_runs": "from the separate reactants to saddle 4", "its_parts_by_ωB97M-V_kJ_per_mol": {"energy_in_a_vacuum": -2.5, "the_continuum": -8.9, "zero_point_energy": 7.2, "thermal_enthalpy": -4.3, "minus_T_times_entropy": 66.8}, "the_same_rise_by_the_structures'_B3LYP-D4_kJ_per_mol": 62.6}, "rates": [{"celsius": 25, "barrier_by_ωB97M-V_kJ_per_mol": 58.4, "log10_of_the_rate_per_second_with_1_mol_per_L_of_etchant": {"ωB97M-V": 2.6, "PBE0-D3(BJ)": 1.7, "r²SCAN-D4": 3.5, "LC-ωPBE-D3(BJ)": 2.0, "ωB97M-V in C-PCM": -0.6}, "log10_of_the_dilute_rate_constant_from_the_separate_reactants_by_ωB97M-V_L_per_mol_s": 2.6}, {"celsius": 80, "barrier_by_ωB97M-V_kJ_per_mol": 70.5, "log10_of_the_rate_per_second_with_1_mol_per_L_of_etchant": {"ωB97M-V": 2.4, "PBE0-D3(BJ)": 1.9, "r²SCAN-D4": 3.4, "LC-ωPBE-D3(BJ)": 2.0, "ωB97M-V in C-PCM": 0.0}}], "another_path": {"mechanism": "associative: the centre takes a new group, and the bond breaks afterwards", "points": ["the reactants' complex", "saddle 1", "intermediate 1", "saddle 2", "intermediate 2", {"point": "saddle 5", "what": "Between the two ends of its descents, Si2–O6 breaks and H25 moves from F9 to O6.", "unstable_mode_per_cm": "150i", "that_mode_mostly_changes": ["Si2–O6"], "free_energy_at_25_C_kJ_per_mol": {"ωB97M-V": 61.4, "PBE0-D3(BJ)": 63.3, "LC-ωPBE-D3(BJ)": 64.0, "ωB97M-V in C-PCM": 69.1}, "energy_without_thermal_terms_by_ωB97M-V_kJ_per_mol": -3.6, "centre": "Si2", "centre's_charge": 2.02, "centre's_neighbours": [{"atoms": "Si2–O6", "group": "OH(Si), which leaves", "length_ang": 2.304, "bond_order": 0.2, "charge": -0.89, "hydrogen_bonds_accepted": 0}, {"atoms": "Si2–F1", "group": "F", "length_ang": 1.61, "bond_order": 0.62, "charge": -0.56, "hydrogen_bonds_accepted": 1, "angle_from_the_leaving_atom": 80}, {"atoms": "Si2–F3", "group": "F", "length_ang": 1.628, "bond_order": 0.59, "charge": -0.6, "hydrogen_bonds_accepted": 0, "angle_from_the_leaving_atom": 176}, {"atoms": "Si2–O4", "group": "O(Si)", "length_ang": 1.611, "bond_order": 0.74, "charge": -1.01, "hydrogen_bonds_accepted": 0, "angle_from_the_leaving_atom": 81}, {"atoms": "Si2–O12", "group": "OH", "length_ang": 1.632, "bond_order": 0.76, "charge": -0.87, "hydrogen_bonds_accepted": 1, "angle_from_the_leaving_atom": 81}], "other_changing_bonds": [{"atoms": "F9–H25", "length_ang": 1.476, "bond_order": 0.17}]}, "the products' complex"], "barrier_at_25_C_kJ_per_mol": {"ωB97M-V": 61.4, "PBE0-D3(BJ)": 63.5, "r²SCAN-D4": 55.5, "LC-ωPBE-D3(BJ)": 64.0, "ωB97M-V in C-PCM": 76.3}}, "a_third_path": {"mechanism": "associative: the centre takes a new group, and the bond breaks afterwards", "points": ["the reactants' complex", "saddle 1", "intermediate 1", {"point": "saddle 6", "what": "Between the two ends of its descents, H20 moves from O8 to O6 and H22 moves from O10 to F9.", "unstable_mode_per_cm": "499i", "that_mode_mostly_changes": ["O6–H20", "O8–H20", "F9–H22"], "free_energy_at_25_C_kJ_per_mol": {"ωB97M-V": 65.1, "PBE0-D3(BJ)": 63.3, "LC-ωPBE-D3(BJ)": 62.9, "ωB97M-V in C-PCM": 76.0}, "energy_without_thermal_terms_by_ωB97M-V_kJ_per_mol": 2.9, "centre": "Si2", "centre's_charge": 1.98, "centre's_neighbours": [{"atoms": "Si2–O6", "group": "O(Si), which leaves", "length_ang": 1.8, "bond_order": 0.49, "charge": -0.93, "hydrogen_bonds_accepted": 1}, {"atoms": "Si2–F1", "group": "F", "length_ang": 1.631, "bond_order": 0.6, "charge": -0.59, "hydrogen_bonds_accepted": 0, "angle_from_the_leaving_atom": 89}, {"atoms": "Si2–F3", "group": "F", "length_ang": 1.689, "bond_order": 0.53, "charge": -0.63, "hydrogen_bonds_accepted": 0, "angle_from_the_leaving_atom": 179}, {"atoms": "Si2–O4", "group": "O(Si)", "length_ang": 1.648, "bond_order": 0.69, "charge": -1.01, "hydrogen_bonds_accepted": 0, "angle_from_the_leaving_atom": 88}, {"atoms": "Si2–O10", "group": "OH₂", "length_ang": 1.694, "bond_order": 0.62, "charge": -0.78, "hydrogen_bonds_accepted": 0, "angle_from_the_leaving_atom": 89}], "other_changing_bonds": [{"atoms": "O6–H20", "length_ang": 1.257, "bond_order": 0.37}, {"atoms": "O8–H20", "length_ang": 1.166, "bond_order": 0.46}, {"atoms": "F9–H22", "length_ang": 1.192, "bond_order": 0.36}, {"atoms": "O10–H22", "length_ang": 1.163, "bond_order": 0.46}]}, "intermediate 4", "intermediate 3", "saddle 3", "intermediate 2", "saddle 5", "the products' complex"], "barrier_at_25_C_kJ_per_mol": {"ωB97M-V": 65.1, "PBE0-D3(BJ)": 63.3, "r²SCAN-D4": 55.5, "LC-ωPBE-D3(BJ)": 64.0, "ωB97M-V in C-PCM": 76.0}}, "other_minima": [{"point": "intermediate 5", "what": "an adduct", "molecules": "Si₃H₆O₂F₃⁻ + H₃O⁺ + 3 H₂O", "free_energy_at_25_C_kJ_per_mol": {"ωB97M-V": 15.0, "PBE0-D3(BJ)": 21.2, "LC-ωPBE-D3(BJ)": 20.7, "ωB97M-V in C-PCM": 28.3}, "energy_without_thermal_terms_by_ωB97M-V_kJ_per_mol": -64.2, "centre": "Si2", "centre's_charge": 1.99, "centre's_neighbours": [{"atoms": "Si2–O6", "group": "O(Si), which leaves", "length_ang": 1.668, "bond_order": 0.67, "charge": -1.0, "hydrogen_bonds_accepted": 1}, {"atoms": "Si2–F1", "group": "F", "length_ang": 1.637, "bond_order": 0.6, "charge": -0.6, "hydrogen_bonds_accepted": 0, "angle_from_the_leaving_atom": 120}, {"atoms": "Si2–F3", "group": "F", "length_ang": 1.699, "bond_order": 0.5, "charge": -0.61, "hydrogen_bonds_accepted": 1, "angle_from_the_leaving_atom": 90}, {"atoms": "Si2–O4", "group": "O(Si)", "length_ang": 1.668, "bond_order": 0.67, "charge": -1.01, "hydrogen_bonds_accepted": 1, "angle_from_the_leaving_atom": 120}, {"atoms": "Si2–F9", "group": "F", "length_ang": 1.718, "bond_order": 0.49, "charge": -0.62, "hydrogen_bonds_accepted": 0, "angle_from_the_leaving_atom": 91}]}], "net_reaction": {"about": "That bond's reaction with the neutral reagent, between separate molecules in the continuum with no explicit water, each at 1 mol/L but for water, which is pure. Against eight measured equilibria, ωB97M-V's net reactions are 28 kJ/mol (109%) too favourable for the four in which HF replaces a borate's OH, and 6 (47%) off on average for the rest.", "smiles": "F[Si](F)(O[SiH3])O[SiH3] + O >> O[SiH3] + O[Si](F)(F)O[SiH3]", "free_energy_at_25_C_kJ_per_mol": {"ωB97M-V": 6.5, "PBE0-D3(BJ)": 7.6, "LC-ωPBE-D3(BJ)": 9.4, "CCSD(T)": 9.1, "ωB97M-V in C-PCM": 7.0}, "energy_without_thermal_terms_by_ωB97M-V_kJ_per_mol": 17.1}, "other_saddles_or_held_points": {"about": "These are the structures' own B3LYP-D4 energies, with no thermal terms, above the reactants' complex. None is on the paths above.", "list": [{"between": ["the reactants' complex", "intermediate 5"], "is_a_saddle": true, "energy_kJ_per_mol": 11.5, "changing_bonds_ang": ["Si–F 2.33", "F–H 1.28", "O–H 1.09"]}, {"between": ["intermediate 4", "intermediate 2"], "is_a_saddle": true, "energy_kJ_per_mol": 22.1, "changing_bonds_ang": ["O–H 1.27", "O–H 1.16"]}, {"between": ["intermediate 3", "intermediate 1"], "is_a_saddle": true, "energy_kJ_per_mol": 38.9, "changing_bonds_ang": ["O–H 1.28", "F–H 1.66", "F–H 1.11", "O–H 1.15", "O–H 1.25"]}]}, "starts_in_the_search": 9277, "series": ["Si–OSiH₃, with F or OSiH₃ on the centre, in which what changes is the number of OSiH₃ groups on the centre", "Si(OSiH₃)–OSiH₃, with OH or F on the centre, in which what changes is the number of F groups on the centre", "Si(OSiH₃)F₂–OSiH₃ with each etchant"], "structures_ang": {"the separate cluster": ["F 0.261 2.665 0.626", "Si -0.542 1.388 0.104", "F -1.991 1.951 -0.260", "O 0.155 0.840 -1.214", "Si 0.895 -0.224 -2.245", "O -0.681 0.331 1.283", "Si -0.407 -1.057 2.145", "H 0.279 -0.064 -3.579", "H 0.693 -1.600 -1.737", "H 2.336 0.105 -2.293", "H 0.588 -1.880 1.422", "H 0.105 -0.674 3.479", "H -1.691 -1.781 2.269"], "the reactants' complex": ["F 3.099 0.979 1.277", "Si 1.846 0.381 0.483", "F 0.893 -0.147 1.647", "O 2.383 -0.812 -0.423", "Si 2.206 -2.082 -1.474", "O 1.157 1.599 -0.296", "Si 0.522 2.077 -1.761", "O -2.255 0.732 0.837", "F -2.618 -0.942 2.496", "O -0.760 2.773 1.843", "O -1.113 -2.772 1.084", "O -0.691 -0.799 -0.766", "H 1.596 -1.610 -2.734", "H 1.379 -3.136 -0.849", "H 3.569 -2.596 -1.734", "H -0.943 2.201 -1.627", "H 0.879 1.088 -2.799", "H 1.117 3.394 -2.076", "H -1.718 1.487 1.191", "H -1.681 0.270 0.170", "H -2.464 -0.175 1.789", "H 0.026 2.846 1.278", "H -1.183 3.644 1.794", "H -1.642 -3.539 0.818", "H -1.701 -2.244 1.666", "H -1.063 -1.022 -1.632", "H -0.838 -1.598 -0.202"], "saddle 1": ["F 1.499 0.451 -1.709", "Si -0.051 0.874 -1.637", "F -0.362 0.693 -3.236", "O -0.368 2.448 -1.488", "Si -0.354 3.712 -0.418", "O -1.068 -0.210 -1.011", "Si -2.296 -1.267 -1.333", "O 1.304 -2.568 0.190", "F -1.158 -0.057 2.325", "O -0.866 -2.362 1.709", "O 0.589 1.105 0.564", "O 2.857 -0.412 1.004", "H -0.929 4.864 -1.152", "H -1.196 3.415 0.761", "H 1.029 4.038 -0.005", "H -1.736 -2.628 -1.490", "H -2.994 -0.867 -2.578", "H -3.241 -1.230 -0.196", "H 1.898 -1.820 0.431", "H 1.079 -2.423 -0.742", "H -1.036 -1.052 2.082", "H -0.725 -2.928 2.484", "H -0.045 -2.457 1.141", "H -0.073 0.738 1.189", "H 1.419 0.606 0.746", "H 3.198 -0.478 1.910", "H 3.626 -0.183 0.459"], "intermediate 1": ["F 0.448 2.618 -1.502", "Si 0.394 0.940 -1.279", "F 0.007 0.730 -2.846", "O -0.871 1.018 -0.213", "Si -1.925 2.251 0.170", "O 1.933 0.850 -0.724", "Si 3.111 1.907 -0.250", "O 1.540 -2.019 0.937", "F -1.894 -2.173 -1.494", "O -2.678 -2.363 0.740", "O -0.841 -0.884 1.914", "O 0.378 -0.929 -1.184", "H -1.222 3.338 0.889", "H -2.946 1.648 1.055", "H -2.566 2.778 -1.055", "H 4.215 1.094 0.309", "H 2.595 2.828 0.791", "H 3.608 2.690 -1.407", "H 1.695 -2.976 0.895", "H 2.400 -1.626 1.161", "H -2.265 -2.290 -0.502", "H -1.995 -1.851 1.277", "H -2.647 -3.281 1.055", "H -0.832 -0.193 1.219", "H 0.009 -1.352 1.771", "H -0.489 -1.398 -1.329", "H 0.838 -1.353 -0.401"], "saddle 2": ["F -0.306 -0.384 -1.117", "Si 0.166 -1.167 0.457", "F 0.571 -1.847 1.948", "O 1.734 -1.215 -0.064", "Si 2.586 -0.935 -1.443", "O -0.837 -2.425 0.075", "Si -1.807 -2.843 -1.187", "O -0.164 0.563 3.844", "F -2.157 1.831 0.574", "O -0.041 1.980 -1.913", "O 0.638 3.322 0.080", "O -0.439 0.212 1.187", "H 2.042 -1.717 -2.580", "H 3.983 -1.360 -1.188", "H 2.579 0.506 -1.793", "H -1.035 -2.969 -2.447", "H -2.904 -1.862 -1.378", "H -2.398 -4.161 -0.854", "H -0.362 -0.228 4.370", "H -0.787 1.234 4.167", "H -0.903 2.317 -2.219", "H 1.518 3.060 0.398", "H -0.176 1.022 -1.598", "H 0.258 2.554 -1.074", "H 0.025 3.083 0.797", "H -1.452 1.154 0.783", "H -0.333 0.273 2.173"], "intermediate 2": ["F -0.517 -0.594 0.124", "Si 1.049 -0.699 -0.576", "F 2.558 -0.767 -1.373", "O 1.239 -2.248 -0.025", "Si 0.360 -3.263 0.930", "O 1.554 0.582 0.374", "Si 3.073 1.199 0.646", "O 0.305 -0.367 -2.068", "F -1.742 0.805 -2.524", "O -2.569 1.849 -0.272", "O -0.453 2.407 0.993", "O -3.091 -0.338 0.946", "H -0.943 -3.597 0.304", "H 1.154 -4.505 1.086", "H 0.122 -2.668 2.268", "H 2.916 2.200 1.727", "H 3.607 1.870 -0.562", "H 4.002 0.134 1.088", "H -0.875 0.289 -2.320", "H 0.912 -0.311 -2.824", "H -0.058 3.261 0.757", "H -2.901 1.008 0.220", "H -2.289 1.527 -1.174", "H 0.236 1.730 0.790", "H -1.692 2.127 0.225", "H -3.742 -0.917 0.517", "H -2.216 -0.714 0.722"], "saddle 3": ["F -1.423 0.723 -1.524", "Si 0.133 0.410 -1.146", "F 0.451 -0.053 -2.732", "O -0.267 0.937 0.583", "Si 0.449 2.214 1.417", "O 1.242 1.625 -1.158", "Si 2.353 2.276 -2.194", "O 0.592 -1.865 2.023", "F -0.823 -3.006 -1.496", "O -1.797 -0.554 1.740", "O -3.078 -1.925 -0.173", "O 0.478 -1.133 -0.606", "H -0.225 2.203 2.736", "H 1.896 1.980 1.598", "H 0.191 3.498 0.735", "H 3.019 3.377 -1.463", "H 1.685 2.811 -3.404", "H 3.356 1.257 -2.585", "H 1.232 -1.416 2.598", "H 0.762 -2.813 2.140", "H -1.027 0.292 1.117", "H -2.317 -1.064 1.054", "H -1.111 -1.183 2.061", "H -3.686 -2.606 0.152", "H -2.390 -2.411 -0.671", "H -0.244 -2.263 -1.166", "H 0.549 -1.313 0.366"], "intermediate 3": ["F -1.551 0.509 -1.350", "Si 0.040 0.233 -1.081", "F 0.261 -0.255 -2.670", "O -0.249 0.825 0.668", "Si 0.552 2.121 1.405", "O 1.100 1.486 -1.195", "Si 2.132 2.140 -2.310", "O 0.405 -2.103 2.060", "F 1.113 -3.262 -1.811", "O -1.837 -0.503 2.003", "O -3.542 -1.116 -0.010", "O 0.449 -1.270 -0.518", "H -0.010 2.142 2.775", "H 2.004 1.870 1.463", "H 0.240 3.389 0.718", "H 2.807 3.276 -1.644", "H 1.378 2.625 -3.489", "H 3.136 1.136 -2.734", "H 1.077 -1.745 2.662", "H 0.493 -3.068 2.124", "H -0.978 0.281 1.261", "H -2.510 -0.826 1.347", "H -1.237 -1.261 2.181", "H -3.029 -0.648 -0.692", "H -3.548 -2.042 -0.296", "H 0.844 -2.450 -1.317", "H 0.461 -1.485 0.449"], "intermediate 4": ["F 1.922 -0.260 -0.938", "Si 1.115 0.610 0.174", "F 2.058 1.962 -0.103", "O 1.526 0.468 1.758", "Si 2.451 1.258 2.878", "O 0.125 -1.026 0.508", "Si -0.139 -1.711 2.036", "O -1.245 -1.909 -1.481", "F -0.474 -0.579 -3.705", "O -0.353 1.727 -3.013", "O -2.666 0.130 -0.174", "O -0.266 1.345 -0.329", "H 1.996 2.660 3.028", "H 3.877 1.233 2.475", "H 2.277 0.533 4.156", "H -0.776 -0.728 2.932", "H -1.068 -2.832 1.767", "H 1.127 -2.224 2.593", "H -0.438 0.410 -3.426", "H -0.950 -1.522 -2.337", "H -2.451 -0.670 -0.696", "H -1.147 2.225 -3.267", "H -0.345 1.712 -2.020", "H -3.333 0.604 -0.694", "H -0.367 -1.435 -0.288", "H -1.143 0.888 -0.218", "H -1.312 -2.867 -1.615"], "saddle 4": ["F 1.828 -0.392 -0.971", "Si 1.288 0.512 0.247", "F 2.436 1.677 0.134", "O 1.594 -0.041 1.739", "Si 2.585 0.167 3.049", "O -0.180 -1.203 0.353", "Si -0.609 -1.935 1.791", "O -0.174 2.121 -2.762", "F -1.764 -1.352 -1.676", "O -0.800 -0.249 -3.526", "O -2.568 0.786 -0.209", "O -0.001 1.441 -0.068", "H 2.538 1.578 3.497", "H 3.973 -0.202 2.687", "H 2.080 -0.725 4.116", "H -1.755 -2.830 1.497", "H 0.525 -2.730 2.309", "H -1.018 -0.922 2.789", "H -1.247 -0.794 -2.642", "H -0.876 2.768 -2.933", "H -3.006 0.500 0.607", "H -0.552 0.707 -3.243", "H 0.023 -0.694 -3.790", "H -2.485 -0.025 -0.756", "H -0.771 -1.325 -0.444", "H -0.946 1.117 -0.015", "H -0.118 2.042 -1.782"], "the products' complex": ["F -1.668 3.237 -0.676", "Si -1.563 1.740 -0.127", "F -3.051 1.156 -0.331", "O -0.583 0.873 -1.038", "Si 0.206 0.482 -2.439", "O 2.060 0.085 1.146", "Si 2.696 1.573 0.799", "O -0.757 -2.141 0.998", "F -0.183 -0.241 2.439", "O 1.417 -2.090 -0.364", "O -1.192 1.802 1.421", "O -2.822 -1.762 -0.540", "H 1.659 0.477 -2.173", "H -0.252 -0.854 -2.875", "H -0.119 1.497 -3.468", "H 3.883 1.325 -0.051", "H 1.729 2.431 0.071", "H 3.103 2.274 2.043", "H 1.240 0.006 1.707", "H 0.076 -2.199 0.401", "H -1.567 -1.955 0.414", "H -0.805 0.984 1.884", "H 1.812 -1.314 0.105", "H 2.008 -2.836 -0.182", "H -3.554 -2.351 -0.297", "H -3.192 -0.864 -0.501", "H -0.582 -1.336 1.634"], "saddle 5": ["F 0.056 1.380 -0.184", "Si 1.091 0.347 0.489", "F 2.457 1.160 0.135", "O 1.088 0.362 2.100", "Si 1.804 0.953 3.473", "O -0.879 -0.791 0.853", "Si -1.496 -1.097 2.366", "O -1.114 2.303 -2.669", "F -2.187 -1.257 -1.220", "O -1.202 -0.282 -3.146", "O 1.349 -0.861 -3.148", "O 1.434 -1.017 -0.338", "H 3.235 0.575 3.487", "H 1.099 0.348 4.623", "H 1.666 2.427 3.500", "H -2.778 -1.822 2.191", "H -0.548 -1.937 3.132", "H -1.742 0.167 3.098", "H -1.215 0.717 -3.010", "H -1.978 2.735 -2.584", "H 1.534 -0.979 -2.192", "H -0.226 -0.547 -3.184", "H -1.657 -0.744 -2.248", "H 1.586 -1.704 -3.564", "H -1.440 -0.979 0.023", "H 0.806 -1.747 -0.214", "H -0.745 2.293 -1.769"], "saddle 6": ["F -0.461 -2.102 -1.154", "Si -0.583 -0.498 -0.890", "F -2.241 -0.647 -0.605", "O -0.810 0.537 -2.152", "Si -2.066 1.273 -2.936", "O 1.191 -0.338 -1.149", "Si 1.906 0.646 -2.308", "O 2.683 -1.402 0.428", "F 1.491 0.076 2.146", "O -0.370 0.020 0.709", "O -0.155 0.129 4.331", "O -2.188 0.209 2.508", "H -2.957 0.262 -3.553", "H -2.841 2.117 -1.996", "H -1.467 2.120 -3.991", "H 1.556 0.214 -3.677", "H 3.360 0.451 -2.094", "H 1.571 2.069 -2.094", "H 2.499 -2.351 0.545", "H 1.974 -0.957 -0.384", "H 2.374 -0.931 1.258", "H 0.579 0.079 1.378", "H -1.179 0.071 1.336", "H 0.542 0.062 3.642", "H -0.074 -0.684 4.853", "H -2.772 -0.562 2.573", "H -1.563 0.137 3.275"], "intermediate 5": ["F -2.560 1.388 0.791", "Si -1.021 1.163 0.279", "F -1.220 -0.504 0.540", "O -0.708 0.890 -1.337", "Si -0.542 1.943 -2.614", "O 0.242 1.194 1.368", "Si 1.159 2.458 1.942", "O -1.669 -3.179 0.726", "F -0.901 2.861 0.047", "O 0.690 -1.454 -1.937", "O 0.841 -2.935 0.144", "O 1.394 -1.269 1.996", "H -0.368 1.092 -3.814", "H 0.652 2.803 -2.449", "H -1.756 2.776 -2.774", "H 0.319 3.440 2.664", "H 1.899 3.124 0.846", "H 2.126 1.850 2.885", "H -1.796 -2.211 0.657", "H -2.232 -3.565 0.036", "H 1.124 -2.279 0.890", "H 0.125 -0.680 -1.706", "H 0.800 -2.373 -0.720", "H 0.243 -1.889 -2.679", "H -0.129 -3.169 0.354", "H 0.953 -0.416 1.769", "H 2.335 -1.059 2.094"]}, "run_times": ["search by a learned potential (OrbMol-v2) plus a model of solvation (27 atoms): 904 s on 32 vCPUs (AMD EPYC).", "convergence of saddles, with the descents to their ends, by B3LYP-D4 in C-PCM water, in PySCF, 9 runs (27 atoms): 342 to 1,148 s each on 8 vCPUs (AMD EPYC).", "relaxation of the lowest candidates by B3LYP-D4 in C-PCM water, in PySCF, 8 runs (27 atoms): 44 to 442 s each on 8 vCPUs (AMD EPYC).", "vibrations by B3LYP-D4 in C-PCM water, in PySCF, 13 runs (27 atoms): 462 to 1,032 s each on 32 vCPUs (AMD EPYC, Intel Xeon).", "def2-TZVPD single points in PySCF, in four functionals in SMD water, and in ωB97M-V also in C-PCM and a vacuum, 20 runs (3 to 27 atoms): 18 to 1,733 s each on 4 vCPUs (AMD EPYC, Intel Xeon).", "search by a learned potential (OrbMol-v2) plus a model of solvation, 2 runs (13 to 14 atoms): 125 to 386 s each on 16 vCPUs (AMD EPYC).", "relaxation of the lowest candidates by B3LYP-D4 in C-PCM water, in PySCF, 5 runs (3 to 14 atoms): 17 to 294 s each on 4 vCPUs (AMD EPYC).", "vibrations by B3LYP-D4 in C-PCM water, in PySCF (13 atoms): 110 s on 16 vCPUs (Intel Xeon).", "vibrations by B3LYP-D4 in C-PCM water, in PySCF, 4 runs (3 to 14 atoms): 7 to 233 s each on 4 vCPUs (AMD EPYC, Intel Xeon).", "search by a learned potential (OrbMol-v2) plus a model of solvation, 3 runs (3 to 10 atoms): 10 to 237 s each on 4 vCPUs (AMD EPYC, Intel Xeon)."]}